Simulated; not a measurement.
{"property": "core-level binding energies and their shifts (XPS)", "surface": "hydroxylated α-Al₂O₃(1-102), with 4.1 terminal OH and 4.1 bridging OH per nm²", "species": "EtSH (ethanethiol), after a reaction on the surface. It is split into C2H5S (bonded to the surface's Al) and H (bonded to the surface's O). Within the adsorbate 1 S–H bond opened.", "structure_from": "r²SCAN+rVV10 in our DFT code relaxed it, after a search with a learned potential. That search was for the whole adsorbate and met this product on the way, so other products may lie lower, and the barrier to it wasn't calculated. In that functional it lies at -1.25 eV from the clean slab and the free adsorbate.", "series": ["Core levels of the products of the adsorption of EtSH on hydroxylated Al₂O₃, changing its form and face", "Core levels of the products of the adsorption of EtSH on α-Al₂O₃(1-102), changing how the surface is ended"], "slab": "The slab was cut from the bulk crystal, with 3 layers of five planes, of which the lowest is held. Water was split on it, at places that were sought with the learned potential PET-MAD and ranked in r²SCAN+rVV10. Its back has the same ending, which is held too. Here its cell has 26 H, 100 O, 60 Al, 2 C and S in all, on 1.22 nm², which makes 0.82 of the added species per nm². The clean face is metastable, as a rearranged form of a slab of 180 atoms lies about 0.3 eV lower in r²SCAN+rVV10.", "definition": "A binding energy is the energy that takes one electron out of that atom's core shell, with the other electrons relaxed and the nuclei held, as in the main line of an X-ray photoelectron spectrum (XPS). It counts from the clean face's vacuum level, with the substrate's own lines held where they are on the clean face, as spectra are aligned in practice. A measured spectrum counts from the sample's Fermi level, and so lies several eV lower, so it's the distances between the lines here, the substrate's included, that compare with one. A shift is this line less the other, so that a positive one is a higher binding energy. Its initial-state part is the change in the depth of the shell's Kohn–Sham level without a hole, and its final-state part is the rest, which is negative where the hole is better screened. Satellites, multiplets and vibrations are left out.", "method": "Plane-wave PAW DFT in VASP 6.6.1, in r²SCAN, HSE06 and PBEsol, all on that one structure, with a cutoff of 450 eV, real-space projectors, Gaussian smearing of 0.05 eV, the Γ point, and the Coulomb kernel cut off across the vacuum. The PAW files are H, O, Al_GW, C and S_GW. Each energy is the difference of two self-consistent total energies, with and without the hole (ΔSCF). The hole is spherical and has no spin, and the rest of the core is frozen. The runs have no spin. The electron leaves the slab. Our own classical correction turns the thin slab, with a hole in every cell, into a thick solid with one hole. It treats the hole as a charge in a layered dielectric (after Komsa and Pasquarello, Phys. Rev. Lett. 110, 095505, 2013), whose permittivity is the slab's own answer to a field in r²SCAN. With a hole the bands' fillings are held, with few or no empty bands, so VASP's warnings of too few bands and of their order are expected. The energy is minimised until a step gains under 3 meV, or for at most 16 steps (twice, if those still gain over 30), in PBEsol from the ground state's orbitals, and then in each other functional from the last one's. That aims at the state which grows out of the ground state, though where the hole pulls an empty level down, electrons can drift into it. Charges are Bader's, from critic2, and count the hole's own. They're only a rough guide to a shift, since a hole makes its atom's basin swell, and the border between two atoms of one element moves easily. So a species' gain of Bader electrons overstates what the hole draws from the slab, most of all where its atom is bonded to the surface. A bond here is a distance within about 0.4 Å of the sum of two covalent radii.", "scale": "The calculation gives only differences, so each functional is made to match one measured line of each element, which no shift depends on: S 2p3/2 at 170.2 eV in H2S gas (as given by Jolly, 1980); C 1s at 290.84 eV in CH4 gas (as given by Wang and Chong, 2025); Al 2p3/2 at 72.7 eV from the Fermi level in aluminium (as given by Preobrajenski et al., 2021), with HSE06 made to match r²SCAN on AlCl3 gas instead; O 1s at 539.9 eV in H2O gas (as given by Ozaki et al., 2016). ", "known_errors": "Our lab check was on OH, water and small molecules on oxides, half of them on TiO₂. r²SCAN missed 14 measured shifts between two lines of one element in one sample by 0.30 eV on average, or 11% of their mean size (HSE06 by 0.31 eV and PBEsol by 0.29 eV), and by 1.1 at most, and had the right sign in 14 of the 14 of 0.2 eV or more. It missed 4 distances between lines of unlike elements by 0.34 eV on average, or 0.16% (HSE06 by 0.26 eV and PBEsol by 0.53 eV), and by 0.5 at most. That met our own marks. It had no case like this one, with such a species on this sort of substrate, so these values' errors may be larger. The scale of Al is set in a metallic crystal, and carries over to other materials less well. On such scales r²SCAN's binding energies of gases were off from measurements by -0.1 to +0.1 eV for Sn, -1.2 to -0.3 eV for Ti, -1.1 to -0.3 eV for Cr, +0.3 to +0.4 eV for Fe and +0.2 to +0.9 eV for Co (at most 0.3%), and no other element was tested. A distance between such a line and another element's has that error too, and shifts between like compounds should be surer. On the molecules by which we chose the PAW files, r²SCAN's shifts differed on average from those of all-electron PySCF, whose whole core relaxes, by 0.29 eV for S (6%; 6 molecules; 0.05 eV in the final-state part alone), 0.05 eV for C (1%; 10 molecules; 0.03 eV in the final-state part alone), 0.15 eV for Al (6%; 6 molecules; 0.09 eV in the final-state part alone) and 0.03 eV for O (2%; 8 molecules; 0.05 eV in the final-state part alone). In tests on a few insulators and semiconductors, a line moved by 0.03 eV on average and 0.16 at most with the holes twice as far apart, at the same coverage (21 holes, in PBEsol); by 0.03 eV on average and 0.10 at most with a thicker slab (9 holes, in PBEsol); by 0.01 eV on average and 0.08 at most with a finer k-mesh (15 holes, in PBEsol); by 0.03 eV on average and 0.13 at most with a cutoff of 600 eV and exact projectors (9 holes, in r²SCAN). Between our thin slabs of one compound, the distance of the substrate's own lines from each other varies by up to about 0.4 eV (0.7 in SrTiO₃). No shift of a surface species from a free molecule was checked against measurements, and such a one also has the error of the face's vacuum level. The lines are for this coverage, and include the field of the species in the other cells. In three PBEsol tests outside metals, a quarter of the coverage moved a line by 0.14 to 0.37 eV, or 14 to 27% of the species' change to the vacuum level. A line also depends on its structure: bonds 0.02 Å shorter moved one molecule's Hf 4f by 0.22 eV.", "substrate": {"about": "Its own lines are of a hole on one atom near the clean slab's middle, which is only 6 Å under its outermost atoms, moved by their initial-state shifts to the mean of that element's atoms there.", "binding_energy_eV": {"Al 2p3/2": {"r²SCAN": 78.97, "HSE06": 78.89, "PBEsol": 78.68}, "O 1s": {"r²SCAN": 535.82, "HSE06": 535.76, "PBEsol": 535.87}}, "electronic_permittivity_in_the_slab's_middle_in_r²SCAN": 3.1, "change_of_the_vacuum_level_from_the_clean_face's_in_r²SCAN_eV": -0.15}, "lines": [{"line": "S 2p3/2", "atom": "S1", "which_is": "S in C2H5S, bonded to C, and to Al of the surface", "atoms_like_it_with_itself": 1, "bond_lengths_ang": {"C": [1.84], "surface Al": [2.38]}, "hydrogen_bonds": ["accepted from O, 2.29 Å from the H", "accepted from O, 1.82 Å from the H"], "height_over_the_clean_face's_outermost_heavy_atom_ang": 0.7, "binding_energy_eV": {"r²SCAN": 166.78, "HSE06": 166.8, "PBEsol": 166.88}, "shifts": [{"from": "free EtSH's S bonded to H and C", "eV": {"r²SCAN": -2.39, "HSE06": -2.39, "PBEsol": -2.34}, "initial-state_part_in_r²SCAN_eV": -0.74, "final-state_part_in_r²SCAN_eV": -1.65}], "in_r²SCAN": {"bader_charge_without_and_with_the_hole_e": [-0.69, -0.38], "species'_gain_of_bader_electrons_with_the_hole": 0.26, "correction_for_the_hole's_images_already_included_eV": 3.04}}, {"line": "C 1s", "atom": "C2", "which_is": "C in C2H5S, bonded to 2 H, C and S", "atoms_like_it_with_itself": 1, "bond_lengths_ang": {"H": [1.09, 1.09], "C": [1.52], "S": [1.84]}, "height_over_the_clean_face's_outermost_heavy_atom_ang": 1.6, "binding_energy_eV": {"r²SCAN": 290.0, "HSE06": 290.03, "PBEsol": 289.98}, "shifts": [{"from": "free EtSH's C bonded to 2 H, C and S", "eV": {"r²SCAN": -1.54, "HSE06": -1.53, "PBEsol": -1.6}, "initial-state_part_in_r²SCAN_eV": -0.34, "final-state_part_in_r²SCAN_eV": -1.2}], "in_r²SCAN": {"bader_charge_without_and_with_the_hole_e": [-0.03, -1.06], "species'_gain_of_bader_electrons_with_the_hole": 0.16, "correction_for_the_hole's_images_already_included_eV": 3.15}}, {"line": "C 1s", "atom": "C3", "which_is": "C in C2H5S, bonded to 3 H and C", "atoms_like_it_with_itself": 1, "bond_lengths_ang": {"H": [1.09, 1.09, 1.09], "C": [1.52]}, "height_over_the_clean_face's_outermost_heavy_atom_ang": 2.3, "binding_energy_eV": {"r²SCAN": 289.8, "HSE06": 289.81, "PBEsol": 289.76}, "shifts": [{"from": "free EtSH's C bonded to 3 H and C", "eV": {"r²SCAN": -1.1, "HSE06": -1.1, "PBEsol": -1.15}, "initial-state_part_in_r²SCAN_eV": -0.1, "final-state_part_in_r²SCAN_eV": -1.0}], "in_r²SCAN": {"bader_charge_without_and_with_the_hole_e": [0.11, -1.11], "species'_gain_of_bader_electrons_with_the_hole": 0.12, "correction_for_the_hole's_images_already_included_eV": 3.26}}, {"line": "Al 2p3/2", "atom": "Al4", "which_is": "surface Al bonded to 5 O, and to S of the species", "atoms_like_it_with_itself": 1, "bond_lengths_ang": {"O": [1.79, 1.87, 1.99, 2.03, 2.06], "species S": [2.38]}, "height_over_the_clean_face's_outermost_heavy_atom_ang": -1.5, "binding_energy_eV": {"r²SCAN": 78.97, "HSE06": 78.92, "PBEsol": 78.69}, "shifts": [{"from": "the substrate's own line", "eV": {"r²SCAN": 0.0, "HSE06": 0.03, "PBEsol": 0.01}, "initial-state_part_in_r²SCAN_eV": 0.08, "final-state_part_in_r²SCAN_eV": -0.08}], "in_r²SCAN": {"bader_charge_without_and_with_the_hole_e": [2.48, 2.77], "correction_for_the_hole's_images_already_included_eV": 2.82}}, {"line": "O 1s", "atom": "O5", "which_is": "surface O bonded to 2 H and Al", "atoms_like_it_with_itself": 1, "bond_lengths_ang": {"H": [0.96, 1.07], "Al": [1.89]}, "hydrogen_bonds": ["accepted from O, 2.18 Å from the H", "donated to S, 1.82 Å from the H"], "height_over_the_clean_face's_outermost_heavy_atom_ang": 0.1, "binding_energy_eV": {"r²SCAN": 538.68, "HSE06": 538.65, "PBEsol": 538.58}, "shifts": [{"from": "the substrate's own line", "eV": {"r²SCAN": 2.86, "HSE06": 2.89, "PBEsol": 2.71}, "initial-state_part_in_r²SCAN_eV": 2.09, "final-state_part_in_r²SCAN_eV": 0.77}], "in_r²SCAN": {"bader_charge_without_and_with_the_hole_e": [-1.39, -0.86], "correction_for_the_hole's_images_already_included_eV": 2.96}}], "agreement_of_the_functionals": {"shifts_whose_sign_they_agree_on": 4, "shifts_whose_sign_they_disagree_on": 0, "other_shifts_within_0.1_eV_of_zero_in_one_or_more": 1, "their_mean_span": "0.08 eV, or 5% of the shifts' mean size"}, "clean_face's_top_atoms'_binding_energies_in_r²SCAN_eV": ["O bonded to H and Al, 0.0 Å deep: 536.35", "Al bonded to 6 O, 1.5 Å deep: 79.19", "O bonded to H and 3 Al, 1.3 Å deep: 537.24", "Al bonded to 5 O, 1.8 Å deep: 79.44", "O bonded to 3 Al, 1.4 Å deep: 534.99", "O bonded to 4 Al, 2.3 Å deep: 535.87", "Al bonded to 6 O, 3.1 Å deep: 79.00", "O bonded to 4 Al, 3.5 Å deep: 535.55", "O bonded to 4 Al, 3.5 Å deep: 536.12"], "structure": {"about": "In Å, with z along the outward normal. The atoms with lines are numbered, and the rest of the species and the slab's nearest atoms follow.", "cell_ang": [[10.798, 0.0, 0.0], [0.674, 11.272, 0.0], [0.0, 0.0, 26.0]], "atoms": ["S1 0.00 0.00 0.00", "C2 -1.51 0.54 0.90", "C3 -1.25 1.85 1.62", "Al4 -0.65 0.39 -2.26", "O5 -0.38 -2.77 -0.60", "H -2.17 2.21 2.11", "H -0.48 1.74 2.39", "H -0.91 2.62 0.92", "H -1.77 -0.24 1.61", "H -2.32 0.65 0.18", "H -0.22 -3.48 0.04", "H -0.17 -1.80 -0.21", "O -1.68 1.83 -2.06", "O 0.85 1.17 -3.05", "Al 0.23 -3.14 -2.36", "O -2.19 -0.85 -2.00", "O 0.10 -1.35 -2.97", "O -1.48 0.26 -4.14", "H -2.43 3.76 0.03", "H -2.00 -1.49 -1.30", "H 1.64 1.60 -0.08", "O -4.71 -0.21 -0.71", "O 0.12 -4.97 -2.10", "Al -1.70 -1.61 -3.81", "O -2.27 4.35 -0.71", "Al -2.53 1.74 -3.75", "O -1.58 -3.33 -3.04", "Al 1.59 -0.46 -3.75", "O 2.09 -3.10 -1.99", "H 0.80 3.03 -1.34", "H -4.91 -0.84 -0.02", "O 2.02 2.21 -0.72", "H 2.49 -3.77 -1.34", "Al 0.71 2.83 -3.84"]}, "run_times": ["the ground state of a slab in VASP, in PBEsol and then r²SCAN and then HSE06, with its answer to a field (189 atoms): 1,428 s on 16 vCPUs (Intel Xeon).", "a core hole of a slab in VASP, in PBEsol and then r²SCAN and then HSE06, 5 runs (189 atoms): 716 to 1,444 s each on 16 vCPUs (AMD EPYC, Intel Xeon)."]}